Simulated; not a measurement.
{"formula": "MoFe2Ni", "space_group": "P4/mmm", "property": "relaxed structure and formation energy", "method": {"name": "r²SCAN", "program": "dft", "known_error": "On magnetic metals in our tests, it missed measured formation enthalpies by 0.08 eV per atom and volumes by 2% on average. Its competing phases and elements may have used any of our builds. Put on one zero, their energies agreed within 0.13 meV per atom in nine of ten, but about one magnetic run in fifty ended in another state."}, "notes": ["A learned potential took the relaxation's first steps, and DFT finished it. No distortion of lower symmetry was looked for, except any that an order of spins or orbitals brings, so the crystal may be unstable against one.", "The hull is built from a list of measured and predicted phases of these elements, in the same method. Most of those were relaxed by a learned potential and then loosely by DFT, which in a few left the potential's cell as it was.", "In our tests the cohesive energies of 22 transition metals missed by 0.4 eV per atom on average, and a compound carries its elements' errors in proportion.", "The states at the Fermi level are averaged over about 0.1 eV.", "The formation energy is relative to bcc Mo, ferromagnetic bcc Fe and ferromagnetic fcc Ni.", "Our list of phases has no other structure of this formula, so none was compared.", "r²SCAN puts the magnetic metals Cr, Fe and Co too low in energy beside many of their compounds, so one that has been made can seem unstable, most of all where that element is among its competing phases. In our tests, the formation energies of CoSb, Co₂P, Zr₂Co, HfCo₂, FeGe, FeSi and Cr₃Si lay about 0.1 to 0.2 eV per atom above measured ones, but those of Pt's alloys with Cr or Fe (CrPt₃, FePt, FePt₃ and Fe₃Pt) lay about as far below.", "r²SCAN can give a metal moments that are too large, or that the real one lacks, and can choose the wrong order."], "structure": {"cell": {"a": 3.596, "c": 3.697}, "sites": [["Mo", "1a", 0, 0, 0], ["Fe", "2e", 0, 0.5, 0.5], ["Ni", "1c", 0.5, 0.5, 0]], "relaxed_in": "r²SCAN", "before_relaxation": {"source": "a calculated one from the Alexandria database", "space_group": "P4/mmm", "cell": {"a": 3.651, "c": 3.579}, "sites": [["Mo", "1a", 0, 0, 0], ["Fe", "2e", 0, 0.5, 0.5], ["Ni", "1c", 0.5, 0.5, 0]]}}, "values": {"formation_energy_eV_per_atom": 0.198, "energy_above_hull_meV_per_atom": 257, "cohesive_energy_eV_per_atom": 4.71, "band_gap_eV": 0.0, "states_at_fermi_level_per_eV_per_atom": 0.62, "unenhanced_sommerfeld_coefficient_mJ_per_K2_per_mol_of_atoms": 1.45, "density_g_per_cm3": 9.25, "volume_Å3_per_atom": 11.96, "magnetic_order": "ferrimagnetic", "kind_of_order_is_decided_in_this_method": true, "net_moment_μB_per_formula_unit": 2.18, "dimensions_of_bonding": 3, "is_polar": false, "nearest_neighbours_Å": {"Fe–Fe": 2.54, "Mo–Ni": 2.54}, "neighbours": {"Mo": "4 Ni at 2.54 Å and 8 Fe at 2.58 Å [cuboctahedron]", "Fe": "4 Fe at 2.54 Å, 4 Mo at 2.58 Å and 4 Ni at 2.58 Å [cuboctahedron]", "Ni": "4 Mo at 2.54 Å and 8 Fe at 2.58 Å [cuboctahedron]"}, "shortest_distances_of_other_pairs_Å": {"Mo–Mo": 3.6, "Ni–Ni": 3.6}, "lowest_mixture_of_other_formulas": [{"formula": "FeNi", "space_group": "P4/mmm", "share_of_atoms": 0.429, "formation_energy_eV_per_atom": -0.105, "structure_is_from": "the Materials Project"}, {"formula": "Fe8Ni", "space_group": "I4/mmm", "share_of_atoms": 0.321, "formation_energy_eV_per_atom": -0.044, "structure_is_from": "Alexandria"}, {"formula": "Mo", "share_of_atoms": 0.25}], "energy_above_that_mixture_meV_per_atom": 257}, "run_times": {"relaxation_and_ground_state": ["The learned potential PET-OMat, first guess at the structure, which DFT may not use (4 atoms): 13 s on 4 vCPUs (AMD EPYC).", "r²SCAN single point, 3 runs (4 atoms, spin-polarised): from 11 s (200 k-points) to 2.5 min (588 k-points, light settings) on 4 vCPUs (Intel Xeon), summing to 3.6 min.", "r²SCAN relaxation (4 atoms, 800 k-points, spin-polarised, 7 steps): 21 s on 4 vCPUs (Intel Xeon).", "r²SCAN relaxation, 2 runs (spin-polarised): 14 s (4 atoms, 4,356 k-points, 5 steps) and 16 s (8 atoms, 384 k-points, 7 steps) on 16 vCPUs (AMD EPYC).", "r²SCAN single point, 17 runs (light settings): from 8 s (4 atoms, 640 k-points) to 44 s (8 atoms, 7×7×7 k-mesh, spin-polarised) on 4 vCPUs (Intel Xeon), summing to 6.0 min.", "r²SCAN single point (8 atoms, 2,178 k-points, spin-polarised): 26 s on 16 vCPUs (AMD EPYC).", "r²SCAN single point with band energies (4 atoms, 4,356 k-points, bands at 382 k-points, spin-polarised): 11 s on 16 vCPUs (Intel Xeon).", "Together these used 58 vCPU-minutes."]}}